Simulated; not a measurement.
{"formula": "SrF2", "space_group": "Fm-3m", "property": "Seebeck coefficient against doping and temperature", "of": {"carriers": "holes"}, "method": {"name": "Boltzmann equation at a constant relaxation time, on r²SCAN's bands with spin–orbit coupling", "program": "The DFT code and BoltzTraP2 26.3.1"}, "notes": ["BoltzTraP2 interpolated the bands from 142 k-points that symmetry leaves distinct, and misses further points near the edges by about 1 meV.", "Each mass is that of one parabolic band with as many holes and the same conductivity or Seebeck coefficient.", "While one sign of carrier conducts, the coefficient depends on how the relaxation time changes with energy, and not on its length. The second set of values has scattering in proportion to the density of states, which in doped crystals missed measurements by more, nearly always falling short, and sometimes had the wrong sign.", "Doping only moves the Fermi level in the static crystal's bands, which is crude at 10²¹ per cm³. Phonon drag and polarons are left out, and whether the crystal can be so doped or so heated isn't calculated.", "The remaining notes are on the crystal's structure and ground state.", "The gap of a halide in r²SCAN is typically 25 to 35% too narrow, by our tests."], "caution": "Some of these results are doubtful; see the notes after them.", "structure": {"cell": {"a": 5.791}, "sites": [["Sr", "4a", 0, 0, 0], ["F", "8c", 0.25, 0.25, 0.25]], "relaxed_in": "r²SCAN", "starting_structure": "a measured one from the Crystallography Open Database"}, "values": {"net_doping_per_cm3": [1e+18, 1e+19, 1e+20, 1e+21], "seebeck_coefficient_microvolt_per_K": {"300 K": [843, 645, 448, 262], "600 K": [938, 739, 541, 344], "900 K": [978, 780, 582, 384]}, "seebeck_coefficient_with_scattering_by_density_of_states_microvolt_per_K": {"300 K": [728, 529, 333, 149], "600 K": [863, 665, 467, 274], "900 K": [942, 745, 547, 351]}, "conductivity_over_relaxation_time_1e18_per_ohm_m_s": {"300 K": [0.0088, 0.088, 0.88, 8.3], "600 K": [0.0059, 0.059, 0.59, 5.8], "900 K": [0.0048, 0.048, 0.48, 4.7]}, "fermi_level_below_the_valence_band_top_eV": {"300 K": [-0.18, -0.12, -0.06, 0.0], "600 K": [-0.44, -0.32, -0.2, -0.08], "900 K": [-0.71, -0.54, -0.36, -0.18]}, "conductivity_mass_in_electron_masses": {"300 K": [3.2, 3.2, 3.2, 3.4], "600 K": [4.8, 4.8, 4.8, 4.9], "900 K": [5.9, 5.9, 5.9, 5.9]}, "seebeck_mass_in_electron_masses": {"300 K": [15, 15, 15, 16], "600 K": [16, 16, 16, 16], "900 K": [14, 14, 14, 14]}, "highest_power_factor_over_relaxation_time_1e10_W_per_m_K2_s": {"300 K": 57, "600 K": 69, "900 K": 70}, "doping_at_that_power_factor_per_cm3": {"300 K": 1e+21, "600 K": 1e+21, "900 K": 1e+21}, "seebeck_coefficient_at_that_power_factor_microvolt_per_K": {"300 K": 262, "600 K": 344, "900 K": 384}, "gap_of_these_bands_eV": 7.6}, "ground_state": {"method": "r²SCAN", "program": "dft", "energy_above_hull_meV_per_atom": 0, "magnetic_order": "none"}, "notes_on_the_results": {"notes": ["The bands have a gap of 7.60 eV, against a gap of 7.60 eV without spin–orbit coupling.", "Within 0.3 eV of their top, the valence bands have maxima at X (3 valleys), at a point near k = (0.35, 0, 0) (one valley, 0.06 eV lower), at Γ (one valley, 0.08 eV lower), at Γ (one valley, 0.16 eV lower) and further off at other points. Here k is in the reciprocal axes of the conventional cell. Valleys with a barrier of under 15 meV between them count as one.", "The highest power factor is sought among the dopings of 10¹⁷ to 10²¹ per cm³ that give the coefficient the carriers' own sign, and leave the Fermi level within 0.5 eV of the gap. At 300, 600 and 900 K it is still rising at one of those limits."], "on_the_method": {"known_error": "In our only tests with gaps over 1 eV in r²SCAN, on three oxides and TiCoSb, whose gaps reach 2.2 eV, it fell short of all 14 measured coefficients, typically by a third."}}, "run_times": {"this_property": ["r²SCAN+SOC single point with band energies, 3 runs (3 atoms, 6×6×6 k-mesh): from 4 s (bands at 10 k-points) to 8 s (bands at 133 k-points) on 4 vCPUs (AMD EPYC), summing to 17 s.", "BoltzTraP2, band interpolation and Boltzmann transport (3 atoms, 6 bands, 142 irreducible k-points): 9 s on 4 vCPUs (AMD EPYC).", "BoltzTraP2, band interpolation and search for valleys (3 atoms, 6 bands, 142 irreducible k-points): 5 s on 4 vCPUs (AMD EPYC).", "Together these used 2.1 vCPU-minutes."]}}